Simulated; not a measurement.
{"formula": "BiF5", "space_group": "I4/m", "property": "quasiparticle band gap", "method": {"name": "G₀W₀ from r²SCAN, without phonons or spin–orbit coupling, but for the values that name the coupling", "program": "dft", "known_error": "In our tests on nine simple compounds of Tl, Pb or Bi, G₀W₀ from r²SCAN was 0.3 eV too wide on average with spin–orbit coupling."}, "notes": ["For the gap with spin–orbit coupling, each band edge is moved as the coupling moves it in r²SCAN.", "Excitons absorb light below this gap: in our calculations on halides by 0.1 eV in a network with a narrow gap, as in PbI₂, and by 0.5 to 2.3 eV where the gap is wide or the complexes are separate, as in NaCl, LiF and Cs₂TiBr₆.", "The DFT code gives the quasiparticle levels, and our own scripts extrapolate them in plane waves and k-points and interpolate them onto a denser mesh of k-points.", "Coordinates of k are in the reciprocal axes of the conventional cell."], "caution": "Some of these results are doubtful; see the notes after them.", "structure": {"cell": {"a": 6.29, "c": 4.26}, "sites": [["Bi", "2a", 0, 0, 0], ["F", "2b", 0, 0, 0.5], ["F", "8h", 0.1019, 0.2955, 0]], "relaxed_in": "r²SCAN+rVV10", "starting_structure": "a measured one from the Crystallography Open Database"}, "values": {"band_gap_eV": 5.68, "gap_type": "indirect", "valence_top_at": "zone-boundary point k = (0.5, 0.5, 0)", "conduction_bottom_at": "Γ", "least_direct_gap_eV": 5.95, "least_direct_gap_at": "Γ", "numerical_error_eV": 0.07, "quasiparticle_weight_at_valence_top": 0.72, "quasiparticle_weight_at_conduction_bottom": 0.81, "gap_between_the_same_states_in_r²SCAN_eV": 2.76, "gap_between_the_same_states_with_bare_exchange_eV": 13.4, "band_gap_with_spin_orbit_eV": 5.72, "least_direct_gap_with_spin_orbit_eV": 5.97}, "ground_state": {"method": "r²SCAN+rVV10", "program": "dft", "energy_above_hull_meV_per_atom": 0, "band_gap_eV": 2.74, "band_gap_with_spin_orbit_eV": 2.78, "magnetic_order": "none"}, "notes_on_the_results": {"notes": ["G₀W₀ starts from r²SCAN without rVV10, whose gap on this structure is 2.75 eV.", "On 125 k-points, with the screening and the empty bands cut off at 100 eV, G₀W₀'s gap is an unconverged 5.51 eV. Extrapolating the mesh, from 64 and 125 points, changes that by −0.01 eV. Extrapolating the basis, by runs with harder PAW files and cutoffs of up to 400 eV on a coarser mesh, and by a remainder that is fitted to higher cutoffs in small cells, changes it by +0.18 eV. An edge lies between the mesh's points, where the correction is interpolated. The numerical error is about ±0.07 eV, mostly from the basis.", "G₀W₀ more than doubles r²SCAN's gap, so it depends more than usual on that start. In our tests on 14 such crystals, a start from HSE06 gave 0.1 to 1.3 eV more, with a median of 0.45.", "The remaining notes are on the crystal's structure and ground state.", "Its volume ends 8% smaller than in the measured structure from which it began. The calculation leaves out thermal and zero-point expansion.", "Learned potentials relaxed some other structures of this formula and put them higher, and DFT didn't calculate them, so one may still be lower."]}, "run_times": {"this_property": ["G₀W₀@r²SCAN quasiparticle energies with their ground state, 5 runs (6 atoms): from 7 s (2×2×2 k-mesh, 216 bands, 100 eV screening cutoff) to 26 s (5×5×5 k-mesh, 216 bands, 100 eV screening cutoff) on 4 vCPUs (AMD EPYC), summing to 75 s.", "G₀W₀@r²SCAN quasiparticle energies with their ground state (6 atoms, 2×2×2 k-mesh, 1,560 bands, 400 eV screening cutoff): 20 s on 16 vCPUs (AMD EPYC).", "r²SCAN+rVV10 single point with band energies, 2 runs (6 atoms, 108 k-points): 5 s (bands at 24 k-points) and 5 s (bands at 2 k-points) on 4 vCPUs (AMD EPYC).", "r²SCAN single point, 2 runs (6 atoms): 6 s (108 k-points) and 7 s (500 k-points) on 4 vCPUs (AMD EPYC).", "r²SCAN single point with band energies, 3 runs (6 atoms, 108 k-points): from 5 s (bands at 1 k-point) to 7 s (bands at 108 k-points) on 4 vCPUs (AMD EPYC), summing to 18 s.", "r²SCAN+SOC single point with band energies (6 atoms, 108 k-points, with a search for the band edges over many further k-points): 8 s on 16 vCPUs (AMD EPYC).", "Together these used 15 vCPU-minutes."]}}